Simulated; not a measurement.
{"formula": "Ni6MnO8", "space_group": "Fm-3m", "property": "magnetic ground state among collinear orders", "method": {"name": "r²SCAN+U (U = 2.4 eV on Ni and 1.7 eV on Mn)", "program": "dft", "known_error": "On oxides and halides with a U in our tests, it told rightly whether a magnet has a net moment or is an antiferromagnet in 158 of 184, missed measured ordered moments by 0.3 μB on average, and gave an order to 10 of 11 that really have none."}, "notes": ["The moments are spins alone, and a site's is that within a sphere whose radius is about 0.4 of its atom's shortest bond.", "In our tests on oxides, the gap in r²SCAN with a U missed measured ones by 0.5 eV on average, and was about as often too wide as too narrow."], "caution": "Some of these results are doubtful; see the notes after them.", "structure": {"cell": {"a": 8.333}, "sites": [["Ni", "24d", 0, 0.25, 0.25], ["Mn", "4a", 0, 0, 0], ["O", "8c", 0.25, 0.25, 0.25], ["O", "24e", 0.2287, 0, 0]], "relaxed_in": "r²SCAN+U (U = 2.4 eV on Ni and 1.7 eV on Mn)", "starting_structure": "a measured one from the Crystallography Open Database"}, "values": {"magnetic_order": "ferrimagnetic", "kind_of_order_is_decided_in_this_method": true, "net_moment_μB_per_formula_unit": 3.0, "magnetisation_T": 0.24, "site_moments_μB": {"Ni": [1.67, -1.67], "Mn": 2.66}, "list_of_orders": [{"order": "the ground state's order (spins opposed in half of the Ni–Ni pairs at 2.96 Å, half of the Mn–Ni pairs at 2.96 Å and all of the Ni–Ni pairs at 4.18 Å)", "energy_meV_per_magnetic_atom": -91}, {"order": "spins opposed in half of the Ni–Ni pairs at 2.96 Å, 2/3 of the Mn–Ni pairs at 2.96 Å and 2/3 of the Ni–Ni pairs at 4.18 Å", "energy_meV_per_magnetic_atom": -63}, {"order": "spins opposed in half of the Ni–Ni pairs at 2.96 Å, 1/3 of the Mn–Ni pairs at 2.96 Å and 2/3 of the Ni–Ni pairs at 4.18 Å", "energy_meV_per_magnetic_atom": -59}, {"order": "Mn opposed to Ni (spins opposed in none of the Ni–Ni pairs at 2.96 Å, all of the Mn–Ni pairs at 2.96 Å and none of the Ni–Ni pairs at 4.18 Å)", "energy_meV_per_magnetic_atom": -12.0}, {"order": "parallel spins", "energy_meV_per_magnetic_atom": 0}]}, "ground_state": {"method": "r²SCAN+U", "program": "dft", "energy_above_hull_meV_per_atom": 1}, "notes_on_the_results": {"notes": ["By their coarse meshes of k-points, the list's energies can be several meV off.", "Spins are opposed in half of the Mn–Ni pairs at 2.95 Å and in half of the Ni–Ni pairs at 2.95 Å. The pairs that O bridges at over 140° are Ni–O–Ni at 4.17 Å (170 to 180°), all opposed.", "This is the lowest state found from 15 collinear starts. The list's distances and energies, per Ni or Mn atom, are from rougher runs with fewer k-points, on the structure relaxed from parallel spins. With the two compared states relaxed and with the full k-points, this state lies 93 meV per Ni or Mn atom below parallel spins. The list leaves out further states, from −55 up.", "In its magnetic order, a distortion strains the crystal by up to 0.3%, which is averaged out in the structure that is given."]}}